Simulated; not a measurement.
{"formula": "YCoZn4", "space_group": "Pmma", "property": "orbital make-up of the electronic states", "method": {"name": "r²SCAN, with Löwdin's projections of the states", "program": "our DFT code", "known_error": "In our tests on 61 crystals, our DFT code and VASP agreed within 0.05 eV on a centre and 1 point on a share nine times in ten, but another choice of orbitals often changes a share by 10 to 60% of itself, and typically moves a centre by 0.1 eV, or by 0.3 for an early metal's d and 0.7 for a metal's p."}, "notes": ["Our DFT code projects the states on free atoms' orbitals, made orthogonal by Löwdin's method, and our own script averages over energy, so counts and shares are approximate.", "A shell's centre is the mean energy of the middle 80% of its filled states, over all its element's atoms, and its marks are the means around their 10% and 90% points. Its count includes its share of the bonds, so a formally empty shell has one too.", "In our tests against measurement (in arXiv:1505.05245 and arXiv:2007.11150), r²SCAN put the d states of Zn and Cd 1.6 to 3.2 eV too high.", "Energies are from the Fermi level, and states are counted down to −12 eV, or −17 for Y 4d and Zn 3d. A shell may have gaps between its marks, so its centre is a mean and needn't be a level. Weight in a distant band can pull a mark far out, and the centre too.", "Densities of states are of both spins, and are converged to about 5%, except beside narrow peaks and in dips. Those at the Fermi level are averaged over about 0.1 eV, so beside a steep edge they take in its tail.", "The d shell of Y is wide enough to take in part of the neighbours' states, so its weight in the filled states and at the Fermi level can be too high.", "The remaining notes are on the crystal's structure and ground state.", "r²SCAN puts the magnetic metals Cr, Fe and Co too low in energy beside many of their compounds, so one that has been made can seem unstable, most of all where that element is among its competing phases."], "caution": "Some of these results are doubtful; see the notes after them.", "structure": {"cell": {"a": 7.382, "b": 3.937, "c": 6.697}, "sites": [["Y", "2e", 0.25, 0, 0.3895], ["Co", "2e", 0.25, 0, 0.7859], ["Zn", "2a", 0, 0, 0], ["Zn", "2f", 0.25, 0.5, 0.0404], ["Zn", "4j", 0.063, 0.5, 0.6963]], "relaxed_in": "r²SCAN", "starting_structure": "a calculated one from the Alexandria database"}, "values": {"filled_shells": {"Y 4d": {"electrons_per_atom": 2.7, "centre_eV": -1.99, "lower_mark_eV": -5.7, "upper_mark_eV": -0.3}, "Co 3d": {"electrons_per_atom": 8.2, "centre_eV": -1.57, "lower_mark_eV": -3.0, "upper_mark_eV": -0.6}, "Zn 3d": {"electrons_per_atom": 10.0, "centre_eV": -7.31, "lower_mark_eV": -7.8, "upper_mark_eV": -6.9}}, "states_at_the_fermi_level_per_eV_per_atom": 0.47, "mean_states_per_eV_per_atom_in_ranges_from_the_fermi_level": {"−1.5 to 0 eV": 0.77, "−0.3 to 0 eV": 0.52, "0 to 0.3 eV": 0.46, "0 to 1.5 eV": 0.4}, "shares_at_the_fermi_level_percent": {"Y 4d": 30, "Co 3d": 28, "Zn 3d": 2, "the rest": 41}, "states_at_the_fermi_level_per_eV_per_atom_of_its_element": {"Y 4d": 0.84, "Co 3d": 0.78, "Zn 3d": 0.011}}, "ground_state": {"method": "r²SCAN", "program": "our DFT code", "energy_above_hull_meV_per_atom": 100, "magnetic_order": "antiferromagnetic"}, "notes_on_the_results": {"notes": ["Within 1.5 eV of the Fermi level the density of states, per eV and atom and averaged over about 0.1 eV, is highest (1.07) at −1.00 eV. It stays above half of that from −2.38 to −0.18 eV, which reaches beyond those 1.5 eV. Within 1.5 eV of the Fermi level it is lowest (0.17) at the upper end of that range.", "The rest of the states lies in shells that aren't named, such as most elements' outer s, or in no orbital, as between the atoms. At the Fermi level it is so large that the named shells are a poor description. Most metals' empty p shells aren't projected on, so their neighbours' counts and shares take in part of that weight.", "The remaining notes are on the crystal's structure and ground state.", "Only some starts reach its moments, and DFT often gives such a metal moments that the real one lacks, so this one's may not be real."]}, "run_times": {"this_property": ["Our DFT code, r²SCAN single point with density of states (24 atoms, 6×6×6 k-mesh, 11×11×11 k-mesh for the density of states, spin-polarised): 4.9 min on 16 vCPUs (Intel Xeon)."]}}